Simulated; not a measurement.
{"formula": "HfTi3Fe2", "space_group": "P4/mmm", "property": "magnetic ordering temperature, exchange couplings and magnons", "method": {"name": "r²SCAN linear response, with a classical Monte Carlo", "program": "The DFT code and UppASD 6.0.2"}, "notes": ["The spins are turned slightly, with all the electrons free to relax, and the energy is mapped on E = −Σ J e·e over pairs of unit vectors, so a positive J favours parallel spins.", "The Curie–Weiss temperature is much rougher than an ordering temperature, and can have the wrong sign where couplings compete.", "A coupling's neighbours are the number of such pairs that an atom of its first site has, on average.", "An element's sites are numbered as they come in the structure.", "The values leave out spin–orbit coupling.", "The remaining notes are on the crystal's structure and ground state.", "r²SCAN puts the magnetic metals Cr, Fe and Co too low in energy beside many of their compounds, so one that has been made can seem unstable, most of all where that element is among its competing phases.", "r²SCAN can give a metal moments that are too large, or that the real one lacks, and can choose the wrong order."], "caution": "Some of these results are doubtful; see the notes after them.", "structure": {"cell": {"a": 3.041, "c": 9.98}, "sites": [["Hf", "1a", 0, 0, 0], ["Ti", "1d", 0.5, 0.5, 0.5], ["Ti", "2h", 0.5, 0.5, 0.2104], ["Fe", "2g", 0, 0, 0.3507]], "relaxed_in": "r²SCAN", "starting_structure": "a calculated one from the Alexandria database"}, "values": {"curie_temperature_K": 646, "mean_field_temperature_K": 820, "curie_weiss_temperature_K": 820, "model_keeps_the_order": true, "magnon_bandwidth_meV": 478, "mean_spins_by_hirshfeld_partitioning_μB": {"Fe": 1.35}, "chief_couplings": [{"pair": "Fe–Fe", "distance_Å": 2.98, "neighbours": 1, "J_meV": 21.6}, {"pair": "Fe–Fe", "distance_Å": 3.04, "neighbours": 4, "J_meV": 32.0}, {"pair": "Fe–Fe", "distance_Å": 4.26, "neighbours": 4, "J_meV": 1.6}, {"pair": "Fe–Fe", "distance_Å": 4.3, "neighbours": 4, "J_meV": 3.5}, {"pair": "Fe–Fe", "distance_Å": 5.23, "neighbours": 4, "J_meV": -0.8}, {"pair": "Fe–Fe", "distance_Å": 6.08, "neighbours": 4, "J_meV": 4.9}, {"pair": "Fe–Fe", "distance_Å": 7.0, "neighbours": 1, "J_meV": 5.2}, {"pair": "Fe–Fe", "distance_Å": 7.63, "neighbours": 4, "J_meV": 1.7}]}, "ground_state": {"method": "r²SCAN", "program": "dft", "energy_above_hull_meV_per_atom": 67, "magnetic_order": "ferrimagnetic"}, "notes_on_the_results": {"notes": ["In this calculation it is a metal. The moments on Ti1 (0.92 μB) and Ti2 (0.67 μB) count as induced, and not as spins. Induced moments are by Hirshfeld's partitioning. The spins of Fe are given the atoms' own moments, by Hirshfeld's partitioning, since the DFT code's figure for the moment that turns with each is much smaller, or of the other sign. The magnons depend on that choice, and are rough.", "All of one atom's couplings add up to: Fe +212 meV. The model fades them out between 12 and 24 Å, and each sum is of the faded ones, though the chief couplings are given whole.", "In the model this order is stable against every small turn, so no spiral, canting or other order lies lower.", "The magnons are from linear spin-wave theory without anisotropy, and the stiffness D of ħω = Dq² is 7810 meV Å², the geometric mean of three principal values that run from 6800 to 8400. That is an exchange stiffness A of 12 pJ/m. The stiffness is for the crystal's own net moment, which is 0.13 times the sum of the model's spins. With the two so far apart, neither stiffness is given as a value. The higher magnons would be broadened by the electrons' spin flips.", "The response is on a k-mesh of 972 points, with a smearing of 0.1 eV.", "A metal's distant couplings converge slowly. In our test on 142 metals of up to 16 atoms, by the force theorem, a k-mesh 1.5 times as fine, with the couplings faded out by 36 Å, changed the mean-field temperature by a median 1%. It changed those stiffnesses and magnon speeds that we would give as values by a median 3%, and one in ten by over 14%, and it reversed the order's stability against small turns in 9 of the metals."]}, "run_times": {"this_property": ["r²SCAN single point (6 atoms, 243 k-points, spin-polarised, light settings): 14 s on 4 vCPUs (Intel Xeon).", "r²SCAN single point with exchange couplings (6 atoms, 972 k-points, spin-polarised): 16 min on 4 vCPUs (Intel Xeon).", "UppASD, classical Heisenberg Monte Carlo temperature scan with the model's ground state and spin waves (2 spins and 1,261 couplings per cell, supercells of some thousands of spins): 4.5 min on 4 vCPUs (AMD EPYC).", "Together these used 83 vCPU-minutes."]}}